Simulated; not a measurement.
{"material": "CoSn₂ with Ga on 3 of 16 Sn sites", "family": "alloyed compounds of solder joints and wire bonds", "design": {"compound": "CoSn2", "pad_additive": "none", "pad_percent": 50, "solder_additive": "Ga", "solder_percent": 20}, "method": "r²SCAN with PAW at 550 eV and 0.25 eV of Methfessel–Paxton smearing, on a k-mesh that stands for a block about 54 Å wide (80 Å for cells of up to eight atoms). The cell and atoms are relaxed within their starting symmetry, from a measured structure or a listed one that a learned potential may have relaxed. Additives sit where the learned potential PET-MAD, by relaxing candidates, finds them lowest. The elements and rivals were relaxed beforehand in the same way. Where a crystal has no moments and its bands overlap by under 0.4 eV, its gap is given too, in r²SCAN and HSE06, without spin–orbit coupling.", "check_against_measurements": {"summary": "For plain compounds the change of volume passed its check against diffraction, where differences between two missed by 1.6 percentage points (root mean square, 106 crystals), or 2.1 for those of Fe and Co (19). So did an additive's effect on it in alloys without Fe or Co, missing by 0.8 in 10 series. The heat was compared with calorimetry on 52 crystals, and on 11 additions, whose effects it missed by 3.7 kJ for each mole of atoms, against a bar of 2.5, and the energy above rivals is unchecked.", "properties": {"change of volume": {"bar": "missed, with an error in an additive's effect of 1.01 percentage points in alloys with Fe or Co, the only ones that missed, against a bar of 1 and 1.7 for predicting no change", "least_change_taken_as_resolved": "2.2 percentage points"}, "heat of reaction": {"bar": "missed, with an error in a change of 11 kJ for each mole of atoms, against a bar of 8 and 27 for predicting no change", "least_change_taken_as_resolved": "11.1 kJ/mol of atoms"}}}, "no_result": "The electrons did not reach self-consistency.", "run_times": ["search of arrangements with the learned potential PET-MAD (24 atoms): 65 s on 16 vCPUs (AMD EPYC).", "a step, with no result: 1,534 s on 16 vCPUs (AMD EPYC)."]}